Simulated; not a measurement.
{"formula": "Cs3Tb2DyS6", "space_group": "C2/m", "property": "doping limits", "method": {"name": "r²SCAN+rVV10 supercells of the charged native defects, at one k-point, corrected for their size, and set against HSE06's band edges", "program": "VASP 6.6.1, with our DFT code for the band edges and the permittivity, and pydefect 0.10.1 for the correction", "known_error": "Where two crystals' limits differed by 0.75 eV or more, the one with the lower value had reached the higher measured carrier density in 26 of 26 p-type pairs, mostly against three oxides, and 36 of 47 n-type ones, and in wide gaps the limits can be too hopeful by 0.7 eV or more."}, "notes": ["The limits are from vacancies of Cs, Tb, Dy and S; interstitial Cs, Tb, Dy and S; the antisites S on Cs, S on Tb, S on Dy, Cs on S, Tb on S, Tb on Cs, Dy on S, Dy on Cs, Cs on Tb and Cs on Dy. Net charges are in brackets, with any spin. With its electrons paired, each is taken at its usual charges, or, if it has none, at growing charges of both signs, up to one that is too great for it, and beyond 4 only as far as its ions' full charges lead. Unpaired electrons are tried where one of those states has a level for them. A listed state needn't be the defect's stable one anywhere in the gap, and at a high charge may include carriers that the host traps beside it. The supercell has 48 atoms, and its images lie 11.7 Å apart. There, at one mean-value k-point, away from Γ, VASP relaxed 158 defect structures with PBEsol, and then, with r²SCAN+rVV10, each defect's best at each charge that it held. A relaxation stops, often at its first step in the second functional, once it is predicted to gain under 4 meV more in the first or 8 meV in the second, and that gain is counted. One that runs out of steps may have up to 50 meV left. The size correction (after Kumagai and Oba) uses a static permittivity of 8.8 to 13.4 by axis.", "A limit is the Fermi level at which the first of these native defects costs nothing, and says nothing of whether a dopant dissolves or is shallow.", "The remaining notes are on the crystal's structure and ground state.", "Tb and Dy are calculated as trivalent, with their 4f electrons held in the core, so those moments and levels are left out. Their PAW files are pslibrary's, regenerated with an added f projector that was set by agreement with VASP.", "The gap in r²SCAN+rVV10 is usually too narrow, but the 4f levels that are left out, above all Pr's and Tb's, can really lie inside a wide gap, and make the real one narrower still."], "structure": {"cell": {"a": 7.043, "b": 12.2, "c": 8.36, "beta": 106.31}, "sites": [["Cs", "2a", 0, 0, 0], ["Cs", "4g", 0, 0.3331, 0], ["Tb", "4h", 0, 0.1666, 0.5], ["Dy", "2d", 0, 0.5, 0.5], ["S", "4i", 0.2291, 0, 0.6835], ["S", "8j", 0.2271, 0.334, 0.6833]], "relaxed_in": "r²SCAN+rVV10", "starting_structure": "a calculated one from the Alexandria database"}, "values": {"host_band_gap_eV": 2.99, "p_type_limit_above_valence_band_eV": -0.23, "n_type_limit_below_conduction_band_eV": -1.02, "growth_for_these_limits": "the best for each doping"}, "ground_state": {"method": "r²SCAN+rVV10", "program": "our DFT code", "energy_above_hull_meV_per_atom": 3, "magnetic_order_without_4f_moments": "none"}, "notes_on_the_results": {"notes": ["Aligned by the mean electrostatic potential, HSE06's valence-band top lies 0.37 eV below r²SCAN+rVV10's, and its conduction-band bottom 0.22 eV above r²SCAN+rVV10's, whose gap is 2.40 eV with the supercell's settings. The 4f electrons of Tb and Dy are held in the core, so any band edge, level or trapping that they would bring is left out. The chemical potentials are bounded by the crystal's competing phases, calculated in our DFT code with r²SCAN+rVV10 at 0 K. Any lower form of its own formula is ignored. These energies put the crystal 3 meV per atom above its competing phases of other formulas, which is within the functional's error, so it is taken as level with them, which narrows the chemical potentials' range or fixes them.", "p-type limit: −0.23 eV, counted from the valence-band top into the gap, and so inside the band. Only with the Fermi level there would S on Cs (3+) and the S vacancy (2+) cost nothing. In a gap this wide, the error in that edge leaves it open whether p-type doping is hindered. This is with chemical potentials, counted from the elements at 0 K, of −2.42 eV for Cs, −6.05 eV for Tb, −6.06 eV for Dy and −0.12 eV for S, in equilibrium with solid CsDyS₂ from the Materials Project, solid CsTbS₂ from the Materials Project and solid Cs₂S₅ from the Materials Project.", "In that growth, with the Fermi level at the valence-band top, the formation energies, in the order in which the donors would pin it, are 0.69 eV for S on Cs (3+), 0.46 eV for the S vacancy (2+), 0.30 eV for S on Cs (+), 0.71 eV for Tb on Cs (2+), 0.77 eV for Dy on Cs (2+), 0.98 eV for S on Cs (2+, spin 1/2), 1.66 eV for Cs on S (3+), 2.43 eV for interstitial Tb (3+), 2.43 eV for interstitial Dy (3+), 1.64 eV for S on Tb (2+, spin 1/2), 1.64 eV for S on Dy (2+, spin 1/2), 6.16 eV for Tb on S (5+), 6.20 eV for Dy on S (5+), 1.66 eV for S on Dy (+), 1.67 eV for S on Tb (+), 6.77 eV for Dy on S (4+, spin 1/2), 6.81 eV for Tb on S (4+, spin 1/2), 4.50 eV for interstitial Tb (2+, spin 1/2), 4.54 eV for interstitial Dy (2+, spin 1/2), 7.76 eV for Dy on S (3+), 7.77 eV for Tb on S (3+), 2.98 eV for interstitial Cs (+), 3.44 eV for Tb on Cs (+, spin 1/2), 3.53 eV for Dy on Cs (+, spin 1/2), 8.89 eV for Dy on S (2+, spin 1/2), 8.91 eV for Tb on S (2+, spin 1/2), 11.33 eV for Tb on S (+, spin 1) and 11.33 eV for Dy on S (+, spin 1). Where a defect costs more at a greater charge, by these energies it never takes that charge with the Fermi level in the gap. S on Cs (3+) has 5 S at 2.06 to 3.63 Å and 3 Cs at 3.66 to 3.91 Å, where Cs had 6 S at 3.46 Å and 6 Cs at 4.07 Å (of which 3 Cs are now 4.35 to 4.51 Å away and 1 S is now 4.40 Å away), and lies 0.9 Å off the site, and one S atom has moved 2.3 Å towards the defect's site, and two S have formed a bond of 2.12 Å.", "n-type limit: −1.02 eV, counted from the conduction-band bottom into the gap, and so inside the band. Only with the Fermi level there would the Cs vacancy (−) cost nothing. This is with chemical potentials, counted from the elements at 0 K, of 0.00 eV for Cs, −0.67 eV for Tb, −0.68 eV for Dy and −4.02 eV for S, in equilibrium with elemental Cs, solid CsDyS₂ from the Materials Project, solid CsTbS₂ from the Materials Project and solid TbS from the Materials Project.", "In that growth, with the Fermi level at the conduction-band bottom, the formation energies, in the order in which the acceptors would pin it, are 1.02 eV for the Cs vacancy (−), 2.64 eV for Cs on Dy (2−), 2.66 eV for Cs on Tb (2−), 4.07 eV for the Dy vacancy (3−), 4.09 eV for the Tb vacancy (3−), 5.79 eV for S on Cs (3−), 10.35 eV for S on Tb (5−), 10.43 eV for S on Dy (5−), 7.08 eV for Tb on S (3−), 7.12 eV for Dy on S (3−), 9.53 eV for S on Dy (4−, spin 1/2), 9.57 eV for S on Tb (4−, spin 1/2), 5.04 eV for interstitial S (2−), 5.36 eV for S on Cs (2−, spin 1/2), 8.41 eV for S on Dy (3−), 8.44 eV for S on Tb (3−), 5.84 eV for the Dy vacancy (2−, spin 1/2), 5.86 eV for the Tb vacancy (2−, spin 1/2), 4.69 eV for Cs on Dy (−, spin 1/2), 4.69 eV for Cs on Tb (−, spin 1/2), 9.66 eV for S on Dy (2−, spin 1/2), 9.69 eV for S on Tb (2−, spin 1/2), 5.28 eV for Tb on S (−, spin 1), 5.32 eV for Dy on S (−, spin 1), 5.44 eV for interstitial S (−, spin 1/2), 5.79 eV for S on Cs (−), 10.46 eV for S on Dy (−) and 10.50 eV for S on Tb (−). Where a defect costs more at a greater charge, by these energies it never takes that charge with the Fermi level in the gap. Around the Cs vacancy (−), its 6 nearest S (at first 3.46 Å away) move about 0.05 Å outwards, and its 6 nearest Cs (at first 4.07 Å away) move about 0.15 Å inwards.", "HSE06 often falls short in a gap this wide. DD-RSH-CAM, a hybrid whose exact exchange follows the crystal's screening in r²SCAN, puts the band edges 3.7 eV apart, by our DFT code and without spin–orbit coupling. With its edges in place of HSE06's, the same defects would give a p-type limit of 0.16 eV and an n-type limit of −0.73 eV. In our tests on four oxides and nitrides, published n-type limits lay within about 0.2 eV of DD-RSH-CAM's, and three p-type ones between the two hybrids'.", "S on Tb (3+) and S on Dy (3+) are left out, since each doesn't hold that charge here, and takes electrons from the valence band or from distant atoms. Cs on S (+), the S vacancy (2−), the S vacancy (−), Cs on S (−), Tb on S (2−) and Dy on S (2−) are left out, since each doesn't hold that charge here, and gives electrons to the conduction band or to distant atoms. Whether a defect holds a charge was tested only in PBEsol or r²SCAN, so a state that is left out might be held with the Fermi level between r²SCAN's band edge and HSE06's. Both limits lie beyond r²SCAN's own band edges, so such a state could pin the Fermi level sooner. A hole or an electron in a wide orbital that is made of a band's own states is taken to move with that band's edge from r²SCAN to HSE06. The formation energies above include that change, which is 0.22 eV for Tb on Cs (+, spin 1/2), 0.22 eV for Dy on Cs (+, spin 1/2), 0.44 eV for Tb on S (−, spin 1) and 0.44 eV for Dy on S (−, spin 1). Far inside a band, a charge state that wasn't calculated can form first. So may one that the defect doesn't hold at the band's edge. Such a limit can therefore be too hopeful, by up to about 1 eV."]}, "run_times": {"this_property": ["Our DFT code, r²SCAN single point, 2 runs (12 atoms): 14 s (30 k-points) and 31 s (108 k-points) on 4 vCPUs (Intel Xeon).", "Our DFT code, r²SCAN single point with band energies, 2 runs (12 atoms, 30 k-points): 10 s (bands at 51 k-points) and 17 s (bands at 77 k-points) on 16 vCPUs (Intel Xeon).", "Our DFT code, r²SCAN single point with band energies, 2 runs (12 atoms): 23 s (4×4×4 k-mesh, bands at 4 k-points) and 28 s (30 k-points, bands at 36 k-points) on 4 vCPUs (Intel Xeon).", "Our DFT code, HSE06 single point with band energies (12 atoms, 30 k-points, bands at 3 k-points): 3.1 min on 16 vCPUs (Intel Xeon).", "Our DFT code, r²SCAN DFPT Γ-point phonons, permittivity and Born charges with their ground state (12 atoms, 48 k-points, 4×4×4 k-mesh for the field's response in a reduced basis, 288-point k-mesh for the sum of the electric susceptibility): 9.8 min on 16 vCPUs (Intel Xeon).", "pydefect, finite-size charge corrections, 224 runs: 1 to 3 s each on 4 vCPUs, summing to 4.3 min.", "Our DFT code, r²SCAN DFPT permittivity and Born charges with their ground state (12 atoms, 48 k-points, 4×4×4 k-mesh for the field's response in a reduced basis, 288-point k-mesh for the sum of the electric susceptibility): 69 s on 16 vCPUs (AMD EPYC).", "Our DFT code, RPA@r²SCAN dielectric matrix at one q-point with its ground state (12 atoms, 3 k-points, 1,438 empty bands, 150 eV screening cutoff): 53 s on 16 vCPUs (Intel Xeon).", "Our DFT code, DD-RSH-CAM single point (12 atoms, 30 k-points): 76 s on 16 vCPUs (Intel Xeon).", "Our DFT code, DD-RSH-CAM's screened stand-in single point with band energies (12 atoms, 30 k-points, bands at 3 k-points): 4.0 min on 16 vCPUs (Intel Xeon).", "Its runs, timed or not, include those on the perfect crystal, and any on an element, but not those behind its hull of competing phases."]}}